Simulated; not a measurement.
{"molecule": "1-C6H12", "what": "The cross section and rate for the ionisation of 1-hexene by electrons, with its polarisability, in the gas", "formula": "C6H12", "smiles": "C=CCCCC", "about": "Each species is calculated as one molecule in vacuum, in its lowest form found. Molecules are chosen to fill series, and some have never been made.", "series": ["The ions of unsaturated hydrocarbons, in the gas"], "method": {"structure": "The lowest form found of the neutral, a singlet, from starts that the learned potential OrbMol-v2 proposed. It was relaxed in ωB97X-D3(BJ), in PySCF.", "cross_section": "The binary-encounter-Bethe (BEB) model of Kim and Rudd (Phys. Rev. A 50, 3954), a formula with no fitted constant, on the binding and kinetic energies of Hartree–Fock orbitals from PySCF 2.15.1. Those are in def2-TZVP. The level with the largest share (99%) of the orbital that ωB97X-D3(BJ)'s ion lacks is moved to ωB97M-V's vertical ionisation energy, as is any that lies above that, and the others keep Hartree–Fock's energies, which are often too deep. The rates depend strongly on those levels, so they're rougher than the peak. It's the total over all the ions that a collision gives, but leaves out excitation followed by autoionisation. Orbitals of like energies are listed together.", "on_G₀W₀'s_levels": "The same sum, on ωB97X-D3(BJ)'s orbitals in that basis, with their binding energies from PySCF's G₀W₀ (density-fitted, by analytic continuation), and with no level moved. Each estimates a band of the photoelectron spectrum, without spin–orbit coupling, though beyond about 20 eV a real band often breaks up into satellites. Levels that DFT puts deeper than 40 eV only keep DFT's energies, and are marked so. A level's make-up is Löwdin's, in the free atoms' orbitals.", "dipole_and_polarisability": "ωB97M-V without its VV10 term, in PySCF, with all electrons in x2c-TZVPPall and diffuse functions. The polarisability is the electronic part alone, from the dipole in small static fields."}, "checks_against_measurements": ["On 13 measured peak cross sections of main-group molecules (etchants, CO2 and halides of Si, Ga, Ge and Sn), BEB on Hartree–Fock's levels is off by a mean of 1.54 Å² (20.6%), and it misses the limits that were set beforehand (20% in values, 50% in their differences, and 85% of those with the right sign). Its mean signed error is -9.8%, and its largest is 3.71 Å². Its differences between related molecules are 38% off, and 10 of the 11 that are clearly not zero have the right sign. On those 13, BEB on G₀W₀'s levels is off by 22.7%, and misses the limits too. On 7 more (alcohols, oxides of nitrogen and C2H2), which are too few to judge, the two are off by 12.5% and 20.6%, or 16.1% and 19.5% with a rough value for SiMe4.", "The rates, and the cross sections away from the peak, aren't checked.", "On 240 measured photoelectron bands up to 20 eV, of 50 small closed-shell molecules with no metal (matched in order), G₀W₀ is off by a mean of 0.24 eV (1.6%) and at most 1.0 eV, which passes the limit of 3% that was set beforehand. On 58 measured first bands of closed shells, many with heavy atoms, G₀W₀ is off by a mean of 0.15 eV (1.3%) and at most 0.5 eV, which passes the limit of 3% that was set beforehand. Radicals' aren't checked.", "On 16 measured polarisabilities (of hydrides, halides, three metallocenes and OsO4), ωB97M-V is off by a mean of 0.31 Å³ (3.6%), which passes the limit of 6% that was set beforehand, as do its trends. Its mean signed error is -2.2%, and its largest is 0.93 Å³. Its differences between related molecules are 11% off, and 23 of the 23 that are clearly not zero have the right sign."], "vertical_ionisation_energy_eV": {"ωB97M-V": 9.52, "PBE0-D3(BJ)": 9.36, "r²SCAN-D4": 9.21, "B2GP-PLYP-D3(BJ)": 9.57, "CCSD(T)": 9.78}, "Hartree–Fock_orbitals_[binding_eV,kinetic_eV,electrons]": [[9.7, 28.4, 2, "moved to the ionisation energy"], [12.5, 31.1, 4], [12.8, 35.6, 2], [13.1, 30.0, 2], [13.8, 30.8, 2], [14.3, 29.1, 2], [15.7, 28.7, 4], [15.9, 28.3, 2], [17.2, 26.0, 4], [20.4, 31.0, 2], [21.5, 33.3, 2], [23.6, 36.8, 2], [26.3, 37.5, 2], [28.2, 37.9, 2], [29.7, 35.8, 2], [305.3, 435.9, 12]], "BEB_cross_section_Å²": {"10 eV": 0.0752, "12 eV": 0.404, "15 eV": 1.64, "20 eV": 4.9, "30 eV": 10.0, "50 eV": 14.4, "70 eV": 15.3, "100 eV": 15.0, "200 eV": 11.8, "500 eV": 6.91, "1000 eV": 4.18}, "its_peak": {"eV": 75, "Å²": 15.4}, "BEB_rate_coefficient_for_Maxwellian_electrons_m³_per_s": {"kT = 2 eV": {"value": 2.8e-16, "with_the_methods'_highest_and_lowest_ionisation_energies": [2.5e-16, 3.2e-16]}, "kT = 3 eV": {"value": 2.5e-15, "with_the_methods'_highest_and_lowest_ionisation_energies": [2.3e-15, 2.6e-15]}, "kT = 5 eV": {"value": 1.8e-14, "with_the_methods'_highest_and_lowest_ionisation_energies": [1.7e-14, 1.8e-14]}, "kT = 10 eV": {"value": 9.9e-14, "with_the_methods'_highest_and_lowest_ionisation_energies": [9.7e-14, 1e-13]}}, "on_G₀W₀'s_levels": {"G₀W₀_levels_[binding_eV,kinetic_eV,electrons,make-up]": [[9.8, 30.6, 2, "93% C 2p"], [11.8, 31.6, 4, "57% C 2p, 40% H 1s"], [12.1, 36.3, 2, "84% C 2p"], [12.4, 30.6, 2, "56% C 2p, 42% H 1s"], [13.0, 31.6, 2, "64% C 2p, 34% H 1s"], [13.5, 30.0, 2, "58% C 2p, 39% H 1s"], [14.7, 29.2, 6, "71% C 2p, 24% H 1s"], [16.0, 26.5, 4, "68% C 2p, 26% H 1s"], [18.6, 31.3, 2, "42% C 2p, 32% H 1s"], [19.4, 34.0, 2, "33% C 2p, 33% H 1s"], [20.9, 37.8, 2, "43% C 2s, 29% H 1s"], [23.0, 38.5, 2, "52% C 2s, 23% C 2p"], [24.5, 38.6, 2, "63% C 2s, 21% H 1s"], [25.6, 36.3, 2, "68% C 2s, 21% H 1s"], [279.4, 435.5, 12, "99% C 1s", "DFT's"]], "BEB_cross_section_Å²": {"10 eV": 0.033, "12 eV": 0.358, "15 eV": 2.04, "20 eV": 5.88, "30 eV": 11.6, "50 eV": 16.1, "70 eV": 17.0, "100 eV": 16.5, "200 eV": 12.9, "500 eV": 7.5, "1000 eV": 4.52}, "its_peak": {"eV": 72, "Å²": 17.0}, "BEB_rate_coefficient_for_Maxwellian_electrons_m³_per_s": {"kT = 2 eV": 3.2e-16, "kT = 3 eV": 2.9e-15, "kT = 5 eV": 2.1e-14, "kT = 10 eV": 1.1e-13}, "agreement": "Its first level, at 9.76 eV, is 3% above ωB97M-V's vertical ionisation energy. Its peak is 11% above that on Hartree–Fock's levels, and its rate at kT = 3 eV is 18% above theirs."}, "in_ωB97M-V": {"dipole_moment_D": 0.33, "mean_polarisability_Å³": 11.6}, "atoms_in_ωB97X-D3(BJ)_Å": "C 0.000 0.000 0.000; C 0.964 0.616 -0.686; C 1.653 0.067 -1.907; C 3.170 -0.083 -1.725; C 3.562 -1.110 -0.663; C 5.074 -1.250 -0.496; H -0.456 0.456 0.884; H -0.372 -0.987 -0.300; H 1.311 1.602 -0.346; H 1.210 -0.907 -2.175; H 1.462 0.746 -2.758; H 3.605 0.899 -1.462; H 3.623 -0.366 -2.692; H 3.123 -2.089 -0.931; H 3.103 -0.831 0.301; H 5.552 -1.562 -1.440; H 5.530 -0.293 -0.195; H 5.329 -1.998 0.271", "run_times": ["ωB97X-D3(BJ) relaxations of a neutral species, with its vibrations, and its single points in four functionals and with spin–orbit coupling, and its ions at that structure, its Hartree–Fock orbitals and its dipole in small fields, in PySCF (18 atoms): 342 s on 8 vCPUs (AMD EPYC).", "ωB97X-D3(BJ) single points of a neutral and its cation, with the neutral's Hartree–Fock orbitals and G0W0 levels, in PySCF (18 atoms): 64 s on 4 vCPUs (AMD EPYC)."]}